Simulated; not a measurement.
{"material": "amorphous SiO₂/largely crystalline HfO₂ with an oxide layer of 75% Ta and 25% Be", "family": "dipole layers between amorphous silica and largely crystalline hafnia", "design": {"dopant": "Ta", "codopant": "Be", "share": 25}, "added_cations_1e14_per_cm2": {"Be": 1.81, "Ta": 5.44}, "method": "Learned potentials made this structure. NEP89 quenched the two films, and PET-MAD relaxed them, and then, with every mass set to 25 u, melted the middle of the stack at 5000 K, held it at 3200 K for 4.5 ps, cooled it to 1400 K in 9 ps and then to 100 K, and relaxed it. r²SCAN at 500 eV (PAW, Γ point, dipole correction) then relaxed it for up to 12 steps, towards 0.12 eV/Å. Atoms tagged 0 stayed where the potentials put them, and those tagged 2 moved as one body. The undoped stacks' and crystalline oxides' values were calculated beforehand in the DFT code, with the same PAW files. A threshold shift is the vacuum step of a blank, which is the same stack with a layer of HfO₂, less this stack's.", "check_against_measurements": "This method missed its check: for six elements, differences between mean shifts were 0.32 V off, where 0.25 was allowed and predicting no change gives 0.44. That supports a large change's direction, and not its size. The other quantities are unchecked. No measured shift was compared for Be.", "limits": "There is no silicon channel, gate metal or fixed charge, and the layer was put at the interface by hand. The potentials have no explicit long-range electrostatics. PET-MAD's energies favour large dipoles more than r²SCAN's do, so it probably exaggerates differences between layers. The slab's free faces can set its gap. The melt's height is fixed by an assumed volume for each oxide, which the added thickness mostly repeats.", "note": "This is one small glass. Its step scatters from glass to glass by 0.6 to 1.2 V, depending on the layer, so only the mean of many is a prediction. A state's shares are as the DFT code divides it among the atoms, and another division would give other shares.", "zero_of_the_shifts": "The blank only adds HfO₂ to HfO₂, which should shift nothing, yet its vacuum step lies 0.26 ± 0.05 V from that of the stack with no layer, for an unknown cause. So the zero of these shifts is unsure by about that much, and those from the blank were mostly more negative than the measured ones. This layer's mean shift is negative from the blank and positive from the stack with no layer, so the calculation doesn't show which way it moves a threshold.", "threshold_shift_of_all_cells_V": {"mean": -0.051, "standard_error": 0.069, "cells": 128, "mean_from_the_stack_with_no_layer": 0.214}, "r2SCAN": {"vacuum_step_hafnia_less_silica_eV": -0.558, "slab_gap_eV": 3.499, "highest_filled_state_shares": {"O": 0.95, "Si": 0.0, "Hf": 0.04, "Ta": 0.0, "Be": 0.0}, "lowest_empty_state_shares": {"O": 0.37, "Si": 0.0, "Hf": 0.14, "Ta": 0.49, "Be": 0.0}, "threshold_shift_V": -0.824, "largest_force_left_eV_per_angstrom": 0.113, "dopants": {"Be": {"effective_coordination_number": 3.41, "oxygen_bond_angstrom": 1.598, "share_of_its_oxygens_on_Si": 0.0, "share_of_its_oxygens_on_Hf": 0.71}, "Ta": {"effective_coordination_number": 4.61, "oxygen_bond_angstrom": 1.913, "share_of_its_oxygens_on_Si": 0.22, "share_of_its_oxygens_on_Hf": 0.63}}, "Si_O_Si_bridges": 45, "oxygens_on_one_Si": 6, "O_O_bonds": 0}, "structure_from_the_learned_potentials": {"cell_angstrom": [10.5, 10.5, 29.0], "elements": "O O O O O O O O Si O Si O O O Si O Si O O Si O Si O O Si Si Si O O O Si O O O Si O Si O O O Si O O O O O O O O Si Si Si Si O Si O O O O Si O O Si O Si O Si O O O Si Si Hf O O Hf Hf O O O O Hf O O O O O Hf O Hf O O O O Hf O O Hf O Hf O Hf O O O O O O Hf O O O O Hf Hf Hf O Hf O O Hf O O O Hf O Hf O O O Hf Hf O O Hf O Hf O O O Hf O Hf O Ta Ta Be O O O Ta O O Ta O O O O Be Ta O Ta O O O O O O O", "tags": "0010101011011011001010000001111001010101011010001010001011110011101010112121222212122121111211212112121222112222121121221121221221221121111212111111111111111111111111111", "positions_angstrom": [[5.346, 7.885, 5.403], [6.791, 5.822, 5.803], [6.451, 10.284, 10.203], [0.037, 2.566, 6.619], [4.334, 3.726, 14.066], [3.437, 4.273, 8.038], [0.52, 4.02, 11.994], [1.665, 0.792, 5.65], [3.743, 8.964, 11.132], [7.198, 2.145, 10.08], [1.586, 2.216, 6.413], [7.344, 5.112, 9.942], [0.462, 9.248, 10.707], [2.336, 8.826, 7.149], [7.6, 0.679, 9.468], [1.755, 3.444, 9.84], [7.77, 0.373, 6.251], [4.191, 5.452, 5.779], [6.478, 6.276, 12.517], [1.474, 7.513, 7.625], [5.194, 1.682, 12.002], [8.383, 5.905, 6.073], [7.542, 0.557, 7.847], [5.347, 9.317, 7.599], [9.937, 8.491, 5.863], [5.214, 8.133, 8.714], [2.143, 9.734, 5.788], [9.743, 3.507, 16.847], [5.174, 8.72, 11.869], [3.944, 8.52, 9.593], [10.206, 0.074, 11.234], [5.153, 6.782, 7.798], [8.458, 3.424, 7.938], [2.651, 2.372, 12.05], [2.932, 2.97, 8.852], [3.328, 0.016, 11.197], [5.375, 6.476, 6.201], [8.618, 0.234, 15.037], [8.534, 5.994, 7.698], [2.542, 8.042, 11.654], [9.028, 3.075, 6.44], [7.53, 1.316, 12.611], [9.874, 4.861, 9.721], [8.937, 9.77, 5.952], [0.404, 6.641, 11.445], [9.098, 7.178, 5.326], [3.725, 9.862, 5.347], [1.899, 6.135, 6.846], [8.959, 0.178, 10.187], [8.52, 4.809, 8.808], [6.561, 8.861, 10.967], [2.922, 4.879, 6.607], [5.168, 9.394, 5.97], [10.449, 7.977, 7.317], [10.131, 0.358, 14.439], [0.84, 8.941, 5.084], [6.474, 7.849, 9.706], [0.451, 1.486, 11.002], [10.07, 10.441, 12.863], [1.299, 2.822, 11.264], [6.382, 10.398, 5.537], [2.355, 1.893, 7.799], [1.213, 7.82, 10.728], [4.029, 2.206, 9.766], [6.655, 2.264, 11.605], [8.192, 1.866, 5.743], [3.797, 1.555, 11.244], [2.261, 3.598, 5.815], [1.564, 7.319, 9.225], [8.988, 4.465, 5.588], [10.182, 5.218, 11.285], [7.285, 5.202, 11.596], [3.953, 2.408, 23.491], [6.678, 7.554, 20.201], [2.664, 4.161, 23.861], [7.709, 3.58, 16.638], [1.288, 4.16, 22.391], [0.166, 9.41, 22.095], [7.946, 5.903, 21.901], [7.94, 9.405, 21.9], [4.211, 2.165, 18.432], [3.95, 9.408, 23.492], [2.491, 0.074, 17.841], [5.419, 5.909, 22.094], [5.104, 7.658, 23.912], [0.598, 9.969, 15.393], [2.692, 9.408, 21.909], [2.887, 6.021, 19.609], [9.474, 0.761, 19.976], [4.135, 0.721, 16.959], [8.308, 7.677, 14.965], [7.91, 7.657, 23.853], [6.7, 0.695, 20.243], [3.644, 6.067, 16.036], [1.287, 7.661, 22.393], [9.427, 6.257, 17.8], [2.659, 0.658, 23.863], [0.154, 4.516, 18.439], [1.482, 4.547, 15.603], [3.956, 5.908, 23.489], [9.162, 4.124, 19.708], [6.539, 4.16, 22.386], [2.864, 2.034, 15.683], [10.35, 7.661, 23.916], [5.106, 4.159, 23.914], [2.662, 7.661, 23.865], [9.375, 7.528, 20.197], [1.351, 4.196, 20.164], [9.198, 9.408, 23.484], [2.696, 5.912, 21.908], [0.168, 2.41, 22.095], [5.414, 9.41, 22.096], [6.674, 4.197, 20.284], [9.2, 2.409, 23.485], [4.551, 7.741, 16.878], [2.497, 9.402, 19.684], [5.102, 0.659, 23.916], [8.136, 2.215, 19.89], [7.909, 0.661, 23.849], [10.349, 0.659, 23.913], [5.132, 5.099, 15.092], [4.623, 6.085, 18.538], [7.912, 4.162, 23.862], [1.367, 2.804, 17.956], [6.532, 0.66, 22.384], [7.942, 2.417, 21.901], [6.263, 9.417, 19.349], [0.171, 5.911, 22.1], [10.353, 4.158, 23.915], [1.785, 5.601, 18.001], [1.285, 0.66, 22.391], [9.2, 5.907, 23.487], [4.382, 9.32, 19.819], [6.352, 9.585, 14.17], [6.534, 7.66, 22.383], [1.746, 7.615, 20.331], [8.033, 6.018, 19.836], [3.817, 4.155, 19.952], [2.921, 7.988, 18.077], [2.694, 2.406, 21.909], [2.574, 2.513, 19.677], [5.416, 2.41, 22.096], [5.39, 4.122, 18.687], [7.216, 5.25, 18.022], [6.909, 7.858, 13.722], [9.601, 9.329, 19.643], [4.128, 2.421, 14.762], [7.383, 5.301, 15.469], [6.596, 7.645, 17.338], [7.714, 8.586, 12.035], [1.15, 2.843, 15.999], [6.679, 3.783, 12.074], [5.488, 3.916, 16.632], [1.647, 8.962, 16.658], [1.276, 7.286, 16.079], [5.176, 1.275, 15.147], [1.761, 0.73, 20.297], [8.202, 9.369, 18.519], [2.058, 5.91, 16.374], [7.98, 6.678, 16.641], [0.5, 9.168, 18.404], [6.974, 0.903, 14.36], [5.528, 7.193, 14.872], [7.442, 2.608, 15.004], [3.412, 9.214, 15.884], [0.157, 1.898, 14.651], [7.12, 2.501, 18.185], [5.429, 9.826, 17.51], [8.811, 5.338, 12.111]]}, "structure_after_r2SCAN": {"cell_angstrom": [10.5, 10.5, 29.0], "elements": "O O O O O O O O Si O Si O O O Si O Si O O Si O Si O O Si Si Si O O O Si O O O Si O Si O O O Si O O O O O O O O Si Si Si Si O Si O O O O Si O O Si O Si O Si O O O Si Si Hf O O Hf Hf O O O O Hf O O O O O Hf O Hf O O O O Hf O O Hf O Hf O Hf O O O O O O Hf O O O O Hf Hf Hf O Hf O O Hf O O O Hf O Hf O O O Hf Hf O O Hf O Hf O O O Hf O Hf O Ta Ta Be O O O Ta O O Ta O O O O Be Ta O Ta O O O O O O O", "tags": "0010101011011011001010000001111001010101011010001010001011110011101010112121222212122121111211212112121222112222121121221121221221221121111212111111111111111111111111111", "positions_angstrom": [[5.346, 7.885, 5.403], [6.791, 5.822, 5.803], [6.514, 10.248, 10.203], [0.037, 2.566, 6.619], [4.493, 3.73, 13.837], [3.437, 4.273, 8.038], [0.44, 3.906, 11.967], [1.665, 0.792, 5.65], [3.797, 8.949, 11.152], [7.247, 2.115, 10.024], [1.586, 2.216, 6.413], [7.342, 5.1, 9.935], [0.509, 9.16, 10.637], [2.336, 8.826, 7.149], [7.648, 0.642, 9.452], [1.763, 3.449, 9.844], [7.77, 0.373, 6.251], [4.191, 5.452, 5.779], [6.473, 6.166, 12.573], [1.474, 7.513, 7.625], [5.253, 1.68, 11.939], [8.383, 5.905, 6.073], [7.542, 0.557, 7.847], [5.347, 9.317, 7.599], [9.937, 8.491, 5.863], [5.214, 8.133, 8.714], [2.143, 9.734, 5.788], [9.976, 3.482, 16.582], [5.243, 8.675, 11.841], [3.961, 8.538, 9.597], [10.27, -0.003, 11.154], [5.153, 6.782, 7.798], [8.458, 3.424, 7.938], [2.674, 2.356, 12.027], [2.932, 2.97, 8.852], [3.387, -0.002, 11.242], [5.375, 6.476, 6.201], [8.816, 0.27, 15.018], [8.534, 5.994, 7.698], [2.603, 8.008, 11.656], [9.028, 3.075, 6.44], [7.634, 1.227, 12.477], [9.878, 4.854, 9.706], [8.937, 9.77, 5.952], [0.533, 6.54, 11.438], [9.098, 7.178, 5.326], [3.725, 9.862, 5.347], [1.899, 6.135, 6.846], [9.027, 0.128, 10.109], [8.52, 4.809, 8.808], [6.612, 8.806, 10.924], [2.922, 4.879, 6.607], [5.168, 9.394, 5.97], [10.449, 7.977, 7.317], [10.29, 0.331, 14.318], [0.84, 8.941, 5.084], [6.492, 7.82, 9.654], [0.54, 1.397, 10.918], [10.115, 10.349, 12.769], [1.31, 2.767, 11.243], [6.382, 10.398, 5.537], [2.355, 1.893, 7.799], [1.289, 7.751, 10.72], [4.029, 2.181, 9.743], [6.728, 2.217, 11.552], [8.192, 1.866, 5.743], [3.831, 1.546, 11.23], [2.261, 3.598, 5.815], [1.619, 7.266, 9.209], [8.988, 4.465, 5.588], [10.209, 5.18, 11.27], [7.319, 5.171, 11.589], [4.228, 2.401, 23.217], [6.978, 7.531, 19.96], [2.94, 4.154, 23.587], [7.95, 3.614, 16.35], [1.563, 4.153, 22.117], [0.441, 9.403, 21.821], [8.221, 5.896, 21.627], [8.215, 9.398, 21.626], [4.44, 2.156, 18.166], [4.225, 9.401, 23.218], [2.765, -0.002, 17.619], [5.694, 5.902, 21.82], [5.379, 7.651, 23.638], [0.801, 9.951, 15.211], [2.967, 9.401, 21.635], [3.098, 5.998, 19.326], [9.704, 0.777, 19.705], [4.35, 0.7, 16.72], [8.611, 7.752, 14.845], [8.185, 7.65, 23.579], [6.923, 0.676, 19.957], [3.869, 6.064, 15.748], [1.562, 7.654, 22.119], [9.664, 6.264, 17.604], [2.934, 0.651, 23.589], [0.394, 4.478, 18.172], [1.705, 4.511, 15.31], [4.231, 5.901, 23.215], [9.418, 4.1, 19.446], [6.814, 4.153, 22.112], [3.07, 1.997, 15.442], [10.626, 7.654, 23.642], [5.381, 4.152, 23.64], [2.937, 7.654, 23.591], [9.652, 7.53, 19.981], [1.607, 4.198, 19.886], [9.474, 9.401, 23.21], [2.971, 5.905, 21.634], [0.443, 2.404, 21.821], [5.69, 9.404, 21.822], [6.921, 4.165, 20.005], [9.476, 2.402, 23.211], [4.773, 7.681, 16.733], [2.782, 9.354, 19.43], [5.377, 0.653, 23.642], [8.351, 2.21, 19.608], [8.184, 0.654, 23.575], [10.624, 0.652, 23.639], [5.358, 5.124, 14.774], [4.84, 6.062, 18.249], [8.187, 4.155, 23.588], [1.598, 2.77, 17.688], [6.807, 0.653, 22.11], [8.217, 2.41, 21.627], [6.546, 9.378, 19.061], [0.446, 5.904, 21.826], [10.628, 4.151, 23.641], [2.02, 5.549, 17.703], [1.56, 0.653, 22.117], [9.475, 5.9, 23.213], [4.664, 8.985, 19.44], [6.621, 9.56, 13.996], [6.81, 7.653, 22.109], [1.976, 7.597, 20.066], [8.316, 6.018, 19.594], [4.067, 4.149, 19.668], [3.052, 7.898, 17.814], [2.969, 2.399, 21.635], [2.822, 2.509, 19.41], [5.691, 2.404, 21.822], [5.635, 4.102, 18.406], [7.452, 5.257, 17.768], [7.175, 7.828, 13.658], [9.873, 9.326, 19.426], [4.322, 2.444, 14.568], [7.665, 5.37, 15.244], [6.822, 7.688, 17.248], [7.829, 8.432, 11.881], [1.356, 2.82, 15.733], [6.821, 3.717, 12.054], [5.731, 3.962, 16.326], [1.88, 8.891, 16.415], [1.489, 7.241, 15.775], [5.394, 1.302, 14.946], [2.055, 0.708, 20.028], [8.495, 9.33, 18.269], [2.288, 5.879, 16.069], [8.194, 6.721, 16.492], [0.754, 9.159, 18.171], [7.182, 0.897, 14.269], [5.821, 7.246, 14.85], [7.667, 2.662, 14.704], [3.647, 9.147, 15.664], [0.357, 1.863, 14.394], [7.344, 2.528, 17.889], [5.732, 9.92, 17.261], [8.84, 5.419, 12.076]]}, "run_times": ["melt and quench of 2 cells with the learned potential PET-MAD, 64 runs (169 atoms): 2,091 to 5,476 s each on 4 vCPUs (AMD EPYC, Intel Xeon).", "r²SCAN relaxation, 128 runs (169 atoms): 141 to 1,250 s each on 16 vCPUs (AMD EPYC, Intel Xeon).", "HSE06 single point, 4 runs (169 atoms): 439 to 1,078 s each on 16 vCPUs (AMD EPYC, Intel Xeon)."]}